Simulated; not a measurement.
{"formula": "Rb6HBr3F2", "space_group": "C2/m", "property": "refractive index and optical absorption", "method": {"name": "r²SCAN+rVV10 by independent particles, moved to HSE06's gap, without excitons, local fields, phonons or spin–orbit coupling", "program": "dft", "known_error": "In our tests on 54 crystals with direct gaps over 1.2 eV, it missed the refractive index measured below the gap by 3% on average, while Abbe numbers were about a quarter too high, and absorption near the edge was often only half the measured."}, "notes": ["The onsets rest on HSE06's gap, which is too narrow in such halides, and leave out excitons, which lower a real edge and so take back part of that error. In our tests on five, that gap lay from 1.5 eV under the measured edge of absorption to 0.3 above it.", "The remaining notes are on the crystal's structure and ground state.", "The gap in r²SCAN+rVV10 is typically 20 to 30% too narrow, by our tests."], "values": {"refractive_index_at_long_wavelengths": 1.59, "electronic_permittivity": 2.52, "refractive_index_at_589_nm": 1.61, "refractive_index_at_589_nm_by_polarisation": {"along a": 1.6, "along b": 1.6, "perpendicular to the ab plane": 1.62}, "birefringence_at_long_wavelengths": 0.019, "birefringence_at_589_nm": 0.02, "abbe_number": 37, "onset_of_direct_absorption_at_1_per_μm_eV": 5.07, "onset_above_band_gap_eV": 0.23, "onset_of_direct_absorption_at_10_per_μm_eV": 5.27, "direct_absorption_at_589_nm_per_μm": 0, "efficiency_of_an_ideal_solar_cell_0.5_μm_thick_by_direct_absorption_percent": 0.0}, "structure": {"cell": {"a": 7.608, "b": 13.179, "c": 7.755, "beta": 109.08}, "sites": [["Rb", "4i", 0.2767, 0, 0.8001], ["Rb", "8j", 0.2396, 0.172, 0.2034], ["H", "2a", 0, 0, 0], ["Br", "2d", 0, 0.5, 0.5], ["Br", "4h", 0, 0.1627, 0.5], ["F", "4g", 0, 0.3327, 0]], "relaxed_in": "r²SCAN+rVV10", "starting_structure": "a calculated one from the Alexandria database"}, "ground_state": {"method": "r²SCAN+rVV10", "program": "dft", "energy_above_hull_meV_per_atom": 46, "magnetic_order": "none"}, "notes_on_the_results": {"notes": ["Every transition is moved up by 0.70 eV, which makes the least direct gap 5.05 eV, as in HSE06. The band gap in HSE06 is 4.84 eV, and without phonons nothing is absorbed between the two.", "The transition across r²SCAN+rVV10's least direct gap, at Γ, is forbidden or nearly so: its Kane energy 2|p|²/m is under 0.01 eV. The first transition at that point whose mean Kane energy is 1 eV or more lies 0.95 eV higher.", "The polarisations' onsets lie close together: their spread, from where one reaches 1 per μm to where all do, is 0.01 eV.", "Up to 12 eV, the mean ε₂, smoothed by 0.1 eV, has 5 peaks, of which the lowest in energy and the most prominent are 0.87 at 5.4 eV, 2.7 at 7.8 eV, 2.9 at 8.9 eV and 3.0 at 11.5 eV."]}, "run_times": {"this_property": ["HSE06 single point with band energies (12 atoms, 20 k-points, bands at 3 k-points): 9 s on 16 vCPUs (Intel Xeon).", "r²SCAN+rVV10 single point with independent-particle optics (12 atoms, 60 k-points, 110 bands, k·p interpolation between the k-points): 73 s on 4 vCPUs (Intel Xeon).", "r²SCAN+rVV10 single point with independent-particle optics (12 atoms, 60 k-points, 1 k-point for the optics, 32 empty bands): 36 s on 4 vCPUs (Intel Xeon).", "Together these used 9.7 vCPU-minutes."]}}